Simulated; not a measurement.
{"formula": "Al2MoO6", "space_group": "P4_2/mnm", "property": "point defect", "of": {"defect": "interstitial Al"}, "method": {"name": "r²SCAN supercell at one k-point, searched from several starting structures in PBEsol, corrected for its size, and set against HSE06's band edges", "program": "VASP 6.6.1, with our DFT code for the band edges and the permittivity, and pydefect 0.10.1 for the correction"}, "notes": ["Charges from +3 to +1 were calculated, in a supercell of 90 atoms whose images lie 9.7 Å apart. There, at one mean-value k-point, away from Γ, VASP relaxed six defect structures with PBEsol, and then, with r²SCAN, the best at each charge that the defect held. A relaxation stops, often at its first step in the second functional, once it is predicted to gain under 4 meV more in the first or 8 meV in the second, and that gain is counted. One that runs out of steps may have up to 50 meV left. The size correction (after Kumagai and Oba) uses a static permittivity of 25.", "Only its likeliest places were calculated, so a lower one may have been missed. Only the nearest neighbours are listed, so longer bonds may be left out.", "The remaining notes are on the crystal's structure and ground state.", "The gap in r²SCAN is typically 20 to 30% too narrow, by our tests."], "caution": "Some of these results are doubtful; see the notes after them.", "values": {"host_band_gap_eV": 2.21, "stable_charges": [3, 2, 1], "further_charges_may_be_stable": true, "transition_levels": [{"charges": "+3/+2", "above_valence_band_eV": 1.49, "below_conduction_band_eV": 0.72, "kind": "electron localised at the defect"}, {"charges": "+2/+1", "above_valence_band_eV": null, "below_conduction_band_eV": null}], "formation_energy_with_fermi_level_at_valence_band_top_eV": {"+3": -4.48, "+2": -3.0, "+1": null}, "formation_energy_with_fermi_level_in_mid_gap_eV": -1.17, "growth_for_these_energies": {"favours_the_defect": "most", "chemical_potentials_from_elements_at_0_K_eV": {"Al": -5.18}, "in_equilibrium_with": ["the phases into which the crystal would decompose, in its place", "solid Al₂O₃ from the Materials Project", "solid Al₂Mo₃O₁₂ from the Materials Project", "solid Mo₄O₁₁ from OQMD"]}, "opposite_growth": {"chemical_potentials_from_elements_at_0_K_eV": {"Al": -6.62}, "in_equilibrium_with": ["the phases into which the crystal would decompose, in its place", "O₂ gas at 1000 K and 1 bar", "solid Al₂O₃ from the Materials Project"], "adds_to_formation_energy_eV": 1.44}, "unpaired_electrons": {"+3": 0, "+2": 1}, "capture_of_a_carrier": {"charge_before": 2, "captures": "hole", "zero_phonon_line_eV": 1.49, "relaxation_energy_eV": 0.86, "mean_phonon_energy_meV": 82, "huang_rhys_factor": 10.6, "classical_barrier_to_nonradiative_capture_eV": 0.11, "emission_peak_if_radiative_eV": null, "emission_width_at_300_K_eV": null}}, "structure": {"cell": {"a": 4.487, "c": 8.572}, "sites": [["Al", "4e", 0, 0, 0.336], ["Mo", "2a", 0, 0, 0], ["O", "4f", 0.305, 0.305, 0], ["O", "8j", 0.3019, 0.3019, 0.3338]], "relaxed_in": "r²SCAN", "starting_structure": "a calculated one from the Alexandria database"}, "ground_state": {"method": "r²SCAN", "program": "our DFT code", "energy_above_hull_meV_per_atom": 60, "magnetic_order": "none"}, "notes_on_the_results": {"notes": ["Aligned by the mean electrostatic potential, HSE06's valence-band top lies 0.77 eV below r²SCAN's, and its conduction-band bottom 0.22 eV above r²SCAN's, whose gap is 1.22 eV with the supercell's settings. Unless it is said below, a deep level stays put while those edges move, so its depth changes by that edge's shift.", "At the level (+3/+2) the electron is localised on a single Mo (one with 6 O neighbours). Its energy is taken from the orbital that it fills, in the distorted cell with that orbital empty, since r²SCAN would spread it out, and moves with the conduction-band bottom from r²SCAN to HSE06. The level (+2/+1) isn't given: a further electron may well be held like the one before it, but this method can't show how deeply. It isn't known whether the defect can turn negative.", "At a charge of +3, it has 6 O at 1.75 to 1.94 Å. At a charge of +2 the defect has the localised electron. 75% of its orbital is on one Mo. The Mo's 6 bonds to O, of 1.79 to 2.11 Å, change by between −0.02 and +0.08 Å.", "These energies put the crystal 60 meV per atom above its competing phases of other formulas, so it is taken as level with them, which narrows the chemical potentials' range or fixes them. From its element at 0 K, whatever else that would form, it costs 5.19 eV less.", "At a charge of +2 the defect can capture a hole from the valence-band top, which frees 1.49 eV. The atoms then move, by 1.5 amu^½ Å in mass-weighted distance, and give 0.86 eV to phonons, so the emission peaks at 0.62 eV. Of that relaxation, 0.36 eV is the correction for the cell's size, mostly for the ions' polarisation beyond it. The motion and its forces are only those within the cell. By the forces that set off that motion, the phonons' mean energy is 82 meV, and so the Huang–Rhys factor is 11. That makes the band 0.63 eV wide at half its height in the cold, and 0.65 eV at 300 K. The two states' parabolas cross 0.11 eV up, which is the classical barrier to capture without light. Any error in HSE06's gap passes into these energies. Stiff modes rule the phonons' mean energy, so the Huang–Rhys factor is a lower bound. By these energies so much of what the capture frees goes to phonons that it would hardly give light, so its peak and width are only for information. The hole is taken from its band's edge, though by this method it first traps itself in this crystal, by 0.21 eV, which would lower the zero-phonon line by as much. In our tests in GaN, this method's emission peaks were 0.15 to 0.9 eV too low.", "By this method an electron also traps itself in the perfect crystal, by 0.27 eV, so no more than the rest of its depth binds it to the defect. Whether a charge more negative than +1 is stable isn't known, since that turns on an energy that this method can't give.", "These numbers aren't settled, and are only for information. With the Fermi level at the valence-band top, the formation energy came out at −0.88 eV or less at a charge of +1 and 1.31 eV or less at 0. A bound isn't a run's energy, but that of the next charge with a weakly bound carrier added.", "O₂ is taken as no richer than at 1000 K and 1 bar, and all else is at 0 K. With the Fermi level less than 1.50 eV above the valence-band top its energy is below zero, so it would form until it had pushed the Fermi level back. No growth is in equilibrium with so unstable a crystal. Its own atoms' chemical potentials are on average 0.06 eV higher than those that are used, and one element's may be many times that, which would shift the formation energies, but not the levels."], "on_the_method": {"known_error": "This sort of defect wasn't checked systematically, but donors' levels deeper than 0.1 eV were 0.4 eV from measured ones on average, and anion vacancies' 0.6 eV; formation energies were 0.5 eV off for Schottky and Frenkel pairs, nearly all in halides, and a like calculation of neutral oxygen vacancies was 0.8 eV off."}}, "run_times": {"this_property": ["Our DFT code, r²SCAN single point (18 atoms, 75 k-points): 9 s on 4 vCPUs (AMD EPYC).", "Our DFT code, HSE06 single point (18 atoms, 108 k-points): 31 s on 16 vCPUs (AMD EPYC).", "Our DFT code, r²SCAN single point with band energies (18 atoms, 128 k-points, bands at 4 k-points): 13 s on 4 vCPUs (Intel Xeon Platinum 8375C).", "Our DFT code, r²SCAN DFPT Γ-point phonons, permittivity and Born charges with their ground state (18 atoms, 128 k-points, further k-points of its own for the field's response): 5 s on one H100 GPU.", "pydefect, finite-size charge corrections, 10 runs: 2 to 3 s each on 4 vCPUs (AMD EPYC), summing to 23 s.", "Its runs, timed or not, include those on the perfect crystal, and any on an element, but not those behind its hull of competing phases."]}}